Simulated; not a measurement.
{"formula": "CuCr2Se4", "space_group": "Fd-3m", "property": "magnetic moments under pressure", "method": {"name": "r²SCAN, from cells of slightly less and more volume with the shape and atoms relaxed, at 0 K", "program": "dft", "known_error": "In our tests of r²SCAN on three strongly magnetic metals, the net moment's fall with pressure was within 12% of the measured one in two of them, but three times too small in YFe₂, and in 29 crystals whose d ln m/d ln V was 1 or more, another meta-GGA found no magnetic order in half, and typically differed by a factor of two in the rest."}, "notes": ["The remaining notes are on the crystal's structure and ground state.", "Without a U, r²SCAN can turn an insulating sulfide or selenide with moments into a metal, as r²SCAN did GaV₄S₈ in our tests, though most such metals had no gap in HSE06 either.", "r²SCAN can give a metal moments that are too large, or that the real one lacks, and can choose the wrong order."], "values": {"log_moment_slope_with_log_volume": 0.55, "hydrostatic_bulk_modulus_GPa": 80.3}, "structure": {"origin_choice": 2, "cell": {"a": 10.375}, "sites": [["Cu", "8a", 0.125, 0.125, 0.125], ["Cr", "16d", 0.5, 0.5, 0.5], ["Se", "32e", 0.2571, 0.2571, 0.2571]], "relaxed_in": "r²SCAN", "starting_structure": "a measured one from the Crystallography Open Database"}, "measured": ["The measured bulk modulus is 82 ± 5 GPa, at 300 K, by x-ray diffraction under pressure, on a powder (Efthimiopoulos et al., The Journal of Physical Chemistry C, 2017).", "A bulk modulus that is fitted to volumes under pressure depends on how fast the fit lets it rise with pressure, and can be off by several per cent. At room temperature it also tends to lie below its value at 0 K."], "ground_state": {"method": "r²SCAN", "program": "dft", "energy_above_hull_meV_per_atom": 0, "magnetic_order": "ferromagnetic"}, "notes_on_the_results": {"notes": ["With 2% less and more volume (steps of 0.02 in ln V), and the shape and atoms relaxed, in the same magnetic order, the pressure changes by +1.68 and −1.53 GPa, which is a bulk modulus of 80.3 GPa.", "The integral of the spin density's size, which is 1.07 μB per atom, changes by −1.08% when squeezed and by +1.11% when stretched, so d ln m/d ln V is 0.55. The net moment changes by −0.016 and +0.013 μB per formula unit."]}, "run_times": {"this_property": ["r²SCAN relaxation in a fixed cell, 3 runs (14 atoms, 7×7×7 k-mesh, spin-polarised): from 14 s (1 step) to 20 s (3 steps) on 16 vCPUs (AMD EPYC), summing to 53 s."]}}